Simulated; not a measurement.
{"formula": "Sr3MnRuO7", "space_group": "I4mm", "property": "relaxed structure and formation energy", "method": {"name": "r²SCAN+U (U = 1.7 eV on Mn)", "program": "dft", "known_error": "On oxides and halides with a U in our tests, it missed measured formation enthalpies by 0.03 eV per atom and volumes by 1% on average. Its competing phases and elements may have used any of our builds. Put on one zero, their energies agreed within 0.13 meV per atom in nine of ten, but about one magnetic run in fifty ended in another state."}, "notes": ["A learned potential took the relaxation's first steps, and DFT finished it. No distortion of lower symmetry was looked for, except any that an order of spins or orbitals brings, so the crystal may be unstable against one.", "The hull is built from a list of measured and predicted phases of these elements, in the same method. Most of those were relaxed by a learned potential and then loosely by DFT, which in a few left the potential's cell as it was.", "The energies of the metals with a U, and of O₂, F₂ and Cl₂, each have a shift that is fitted to measured formation enthalpies.", "The states at the Fermi level are averaged over about 0.1 eV.", "A label such as Sr1 counts that element's sites, in the structure's order.", "The formation energy is relative to fcc Sr (ferromagnetic in r²SCAN, unlike the real metal; the moments lower that metal by about 8 meV per Sr atom), Mn's fitted energy, hcp Ru and O₂'s fitted energy.", "Our list of phases has no other structure of this formula, so none was compared.", "The relaxed crystal is itself among the listed phases, one from the Materials Project.", "The calculation leaves out spin–orbit coupling, which is strong on Ru, and can change or remove the moments, and with them the order and any gap.", "r²SCAN+U can choose the wrong magnetic order, or give one to a crystal that really has none."], "caution": "Some of these results are doubtful; see the notes after them.", "structure": {"cell": {"a": 3.928, "c": 20.036}, "sites": [["Sr", "2a", 0, 0, 0], ["Sr", "2a", 0, 0, 0.1739], ["Sr", "2a", 0, 0, 0.3656], ["Mn", "2a", 0, 0, 0.581], ["Ru", "2a", 0, 0, 0.7764], ["O", "2a", 0, 0, 0.4866], ["O", "2a", 0, 0, 0.6807], ["O", "2a", 0, 0, 0.8744], ["O", "4b", 0, 0.5, 0.085], ["O", "4b", 0, 0.5, 0.2777]], "relaxed_in": "r²SCAN+U (U = 1.7 eV on Mn)", "before_relaxation": {"source": "a calculated one from the Materials Project", "space_group": "I4mm", "cell": {"a": 3.952, "c": 20.465}, "sites": [["Sr", "2a", 0, 0, 0], ["Sr", "2a", 0, 0, 0.1742], ["Sr", "2a", 0, 0, 0.3672], ["Mn", "2a", 0, 0, 0.581], ["Ru", "2a", 0, 0, 0.7779], ["O", "2a", 0, 0, 0.487], ["O", "2a", 0, 0, 0.6809], ["O", "2a", 0, 0, 0.8764], ["O", "4b", 0, 0.5, 0.0852], ["O", "4b", 0, 0.5, 0.2787]]}}, "values": {"formation_energy_eV_per_atom": -2.494, "energy_above_hull_meV_per_atom": 10, "band_gap_eV": 0.0, "states_at_fermi_level_per_eV_per_atom": 0.19, "unenhanced_sommerfeld_coefficient_mJ_per_K2_per_mol_of_atoms": 0.46, "density_g_per_cm3": 5.7, "volume_Å3_per_atom": 12.88, "magnetic_order": "antiferromagnetic", "kind_of_order_is_decided_in_this_method": false, "net_moment_μB_per_formula_unit": 0.0, "dimensions_of_bonding": 3, "is_polar": true, "nearest_neighbours_Å": {"Mn–O": 1.89, "Ru–O": 1.92, "Sr–O": 2.42}, "neighbours": {"Sr1 and Sr3": "9 O at 2.42 to 2.79 Å", "Sr2": "12 O (4 at 2.65, 4 at 2.78 and 4 at 2.86 Å) [SrO₁₂ cuboctahedron]", "Mn": "6 O (1 at 1.89, 4 at 1.97 and 1 at 2.00 Å) [MnO₆ octahedron]", "Ru": "6 O (1 at 1.92 and 5 at 1.96 Å) [RuO₆ octahedron]", "O1": "1 Mn at 1.89 Å and 5 Sr (1 at 2.42 and 4 at 2.79 Å)", "O2": "1 Ru at 1.92 Å, 1 Mn at 2.00 Å (Ru–O–Mn 180°) and 4 Sr at 2.78 Å", "O3": "1 Ru at 1.96 Å and 5 Sr (1 at 2.52 and 4 at 2.78 Å)", "O4": "2 Mn at 1.97 Å (175° apart) and 4 Sr (2 at 2.60 and 2 at 2.65 Å)", "O5": "2 Ru at 1.96 Å (178° apart) and 4 Sr (2 at 2.64 and 2 at 2.86 Å)"}, "shortest_distances_of_other_pairs_Å": {"Sr–Mn": 3.22, "Sr–Ru": 3.3, "Sr–Sr": 3.49, "Mn–Ru": 3.91, "Mn–Mn": 3.93, "Ru–Ru": 3.93}, "lowest_mixture_of_other_formulas": [{"formula": "Sr4MnRuO8", "space_group": "Cmmm", "share_of_atoms": 0.583, "formation_energy_eV_per_atom": -2.603, "structure_is_from": "the Materials Project"}, {"formula": "Sr2MnRuO6", "space_group": "I4/m", "share_of_atoms": 0.417, "formation_energy_eV_per_atom": -2.365, "structure_is_from": "the Materials Project"}], "energy_above_that_mixture_meV_per_atom": 10}, "notes_on_the_results": {"notes": ["Through its 9 O, Sr1 shares faces with 5 Sr and 4 Mn, edges with 4 Sr, and corners with 8 Sr and 1 Ru. Through its 12 O, Sr2 shares faces with 6 Sr, 4 Mn and 4 Ru, and corners with 12 Sr. Through its 9 O, Sr3 shares faces with 5 Sr and 4 Ru, edges with 4 Sr, and corners with 8 Sr and 1 Mn. Through its 6 O, Mn shares faces with 8 Sr, and corners with 1 Sr, 4 Mn (Mn–O–Mn 175°) and 1 Ru. Through its 6 O, Ru shares faces with 8 Sr, and corners with 1 Sr, 1 Mn and 4 Ru (Ru–O–Ru 178°).", "The magnetic order is undecided, since the lowest states are too close to rank with confidence.", "Occupations of the d shells' natural orbitals, out of 1 for each spin, with U = 1.7 eV on Mn: Mn, majority 1.00, 0.99 × 2, 0.72, 0.54 and minority 0.25, 0.22, 0.11 × 2, 0.10.", "The electrons with a U may settle in several states, and this is the lowest that a search found in this cell.", "The crystal comes out as a metal with its U, which suits insulators: a U favours moments, and an order of charges or orbitals that would open a gap can be missed."]}, "run_times": {"relaxation_and_ground_state": ["r²SCAN+U single point, 9 runs (spin-polarised): from 11 s (12 atoms, 64 k-points) to 34 s (24 atoms, 64 k-points, light settings) on 4 vCPUs (AMD EPYC), summing to 2.6 min.", "r²SCAN+U single point, 10 runs (spin-polarised): from 14 s (24 atoms, 64 k-points, light settings) to 3.1 min (48 atoms, 175 k-points) on 16 vCPUs (AMD EPYC), summing to 7.5 min.", "r²SCAN+U search for the lowest filling of the orbitals, 2 runs (spin-polarised, light settings): 39 s (24 atoms, 16 k-points) and 73 s (12 atoms, 25 k-points) on 4 vCPUs (AMD EPYC).", "r²SCAN+U relaxation, 9 runs (spin-polarised): from 24 s (12 atoms, 256 k-points, 6 steps) to 5.8 min (48 atoms, 175 k-points, 7 steps) on 16 vCPUs (AMD EPYC), summing to 14 min.", "r²SCAN+U single point (12 atoms, 128 k-points, light settings): 17 s on 4 vCPUs (AMD EPYC).", "r²SCAN+U single point with band energies (24 atoms, 324 k-points, bands at 96 k-points, spin-polarised): 84 s on 16 vCPUs (AMD EPYC).", "Together these used 6.4 vCPU-hours."]}}